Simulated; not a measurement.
{"formula": "SrIn2O4", "space_group": "Pnma", "property": "the band gap in the modified Becke–Johnson potential, a semilocal stand-in for a hybrid", "method": {"name": "the mBJ potential, starting from the crystal as relaxed in r²SCAN", "program": "VASP 6.6.1", "in_general": "Tran and Blaha's potential (2009) is made for gaps. It is self-consistent on the ground state's structure and magnetic order, without spin–orbit coupling. In our tests against measured gaps, it erred by 0.2 eV without bias for 29 common s–p semiconductors, where r²SCAN was 0.55 too low. mBJ averaged 0.7 too low for wide-gap insulators, 0.4 for empty d shells and 1.3 for copper(I). Open d shells can be far off. VASP gives the potential and its levels, and our own scripts find the band edges."}, "values": {"band_gap_in_mBJ_in_eV": null, "excess_of_the_least_direct_gap_over_the_band_gap_in_mBJ_in_eV": null}, "structure": {"cell": {"a": 9.85, "b": 3.276, "c": 11.531}, "sites": [["Sr", "4c", 0.2442, 0.25, 0.1526], ["In", "4c", 0.0695, 0.25, 0.3887], ["In", "4c", 0.0812, 0.25, 0.8939], ["O", "4c", 0.0805, 0.25, 0.5745], ["O", "4c", 0.2933, 0.25, 0.8334], ["O", "4c", 0.3792, 0.25, 0.5211], ["O", "4c", 0.4773, 0.25, 0.2828]], "relaxed_in": "r²SCAN", "starting_structure": "a measured one from the Crystallography Open Database"}, "notes_on_the_results": {"notes": ["Band gap in mBJ, by VASP, on the structure that r²SCAN gave: not settled, since the electrons did not reach self-consistency. VASP's last run ended with a residual of 23.2 in the density, where under 0.02 is needed."]}, "run_times": {"this_calculation": ["VASP, mBJ ground state and band-edge search, with its SCF unconverged (28 atoms, 24 k-points): 28 min on 16 vCPUs (AMD EPYC)."]}}